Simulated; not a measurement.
{"formula": "Ni8Ir", "space_group": "I4/mmm", "property": "relaxed structure and formation energy", "method": {"name": "r²SCAN", "program": "dft", "known_error": "On magnetic metals in our tests, it missed measured formation enthalpies by 0.08 eV per atom and volumes by 2% on average. Its competing phases and elements may have used one too. Put on one zero, their energies agreed within 0.13 meV per atom in nine of ten, but about one magnetic run in fifty ended in another state."}, "notes": ["A learned potential took the relaxation's first steps, and DFT finished it. No distortion of lower symmetry was looked for, except any that an order of spins or orbitals brings, so the crystal may be unstable against one.", "The values with spin–orbit coupling rest on a further run, with no atom moved and the spins started along c. All the others leave it out.", "The hull is built from a list of measured and predicted phases of these elements, in the same method. Most of those were relaxed by a learned potential and then loosely by DFT, which in a few left the potential's cell as it was.", "In our tests the cohesive energies of 22 transition metals missed by 0.4 eV per atom on average, and a compound carries its elements' errors in proportion.", "The states at the Fermi level are averaged over about 0.1 eV.", "A label such as Ni1 counts that element's sites, in the structure's order.", "The formation energy is relative to ferromagnetic fcc Ni and fcc Ir.", "Our list of phases has no other structure of this formula, so none was compared.", "The magnetic orders were compared without spin–orbit coupling, which is strong on Ir, and can change which is lowest.", "r²SCAN can give a metal moments that are too large, or that the real one lacks, and can choose the wrong order."], "values": {"formation_energy_eV_per_atom": 0.006, "energy_above_hull_meV_per_atom": 10, "cohesive_energy_eV_per_atom": 4.92, "band_gap_eV": 0.0, "states_at_fermi_level_per_eV_per_atom": 1.01, "unenhanced_sommerfeld_coefficient_mJ_per_K2_per_mol_of_atoms": 2.39, "density_g_per_cm3": 11.06, "volume_Å3_per_atom": 11.04, "magnetic_order": "ferromagnetic", "kind_of_order_is_decided_in_this_method": true, "net_moment_μB_per_formula_unit": 7.23, "formation_energy_with_spin_orbit_eV_per_atom": 0.003, "band_gap_with_spin_orbit_eV": 0.0, "states_at_fermi_level_with_spin_orbit_per_eV_per_atom": 1.07, "dimensions_of_bonding": 3, "is_polar": false, "nearest_neighbours_Å": {"Ni–Ni": 2.45, "Ni–Ir": 2.51}, "neighbours": {"Ni1": "10 Ni (4 at 2.48, 4 at 2.51 and 2 at 2.52 Å) and 2 Ir at 2.51 Å [cuboctahedron]", "Ni2": "11 Ni (1 at 2.45, 6 at 2.48 and 4 at 2.51 Å) and 1 Ir at 2.51 Å [cuboctahedron]", "Ir": "12 Ni at 2.51 Å [cuboctahedron]"}, "shortest_distances_of_other_pairs_Å": {"Ir–Ir": 3.55}, "lowest_mixture_of_other_formulas": [{"formula": "Ni", "share_of_atoms": 0.778}, {"formula": "NiIr", "space_group": "I4_1/amd", "share_of_atoms": 0.222, "formation_energy_eV_per_atom": -0.021, "structure_is_from": "Alexandria"}], "energy_above_that_mixture_meV_per_atom": 10}, "structure": {"cell": {"a": 7.481, "c": 3.551}, "sites": [["Ni", "8h", 0.3318, 0.3318, 0], ["Ni", "8i", 0.3359, 0, 0], ["Ir", "2a", 0, 0, 0]], "relaxed_in": "r²SCAN", "before_relaxation": {"source": "a calculated one from the Alexandria database", "space_group": "I4/mmm", "cell": {"a": 7.565, "c": 3.576}, "sites": [["Ni", "8h", 0.3318, 0.3318, 0], ["Ni", "8i", 0.3355, 0, 0], ["Ir", "2a", 0, 0, 0]]}}, "notes_on_the_results": {"notes": ["The relaxed crystal is itself among the listed phases, one from Alexandria."]}, "run_times": {"relaxation_and_ground_state": ["The learned potential PET-OMat, first guess at the structure, which DFT may not use (9 atoms): 6 s on 4 vCPUs (AMD EPYC).", "r²SCAN single point, 5 runs (9 atoms): from 5 s (81 k-points, spin-polarised) to 31 s (1,029 k-points, spin-polarised) on 4 vCPUs, summing to 74 s.", "r²SCAN single point, 3 runs (spin-polarised): from 14 s (18 atoms, 324 k-points, light settings) to 35 s (36 atoms, 160 k-points, light settings) on 16 vCPUs (AMD EPYC), summing to 68 s.", "r²SCAN relaxation, 2 runs (spin-polarised): 12 s (9 atoms, 375 k-points, 5 steps) and 12 s (18 atoms, 192 k-points, 4 steps) on 16 vCPUs (AMD EPYC).", "r²SCAN single point, 3 runs (9 atoms, 648 k-points, spin-polarised, light settings): 53 s to 2.9 min each on 4 vCPUs, summing to 5.0 min.", "r²SCAN single point, 4 runs (spin-polarised, light settings): from 37 s to 2.6 min (both of those: 18 atoms, 324 k-points) on 16 vCPUs (AMD EPYC), summing to 4.7 min.", "r²SCAN single point with band energies (9 atoms, 1,029 k-points, bands at 229 k-points, spin-polarised): 19 s on 16 vCPUs (AMD EPYC).", "r²SCAN single point with density of states (9 atoms, 192 k-points, 1,536-point k-mesh for the density of states, spin-polarised): 10 s on 16 vCPUs (AMD EPYC).", "r²SCAN+SOC single point with density of states (9 atoms, 192 k-points, 1,536-point k-mesh for the density of states): 90 s on 16 vCPUs (AMD EPYC).", "Together these used 2.6 vCPU-hours."]}}